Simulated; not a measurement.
{"property": "binding energies and charge levels of a defect pair", "host": "α-quartz SiO₂", "formula": "SiO2", "space_group": "P3_221", "defect": "F on a site of O next to a vacancy of O", "symbol": "F_O–v_O", "method": "The defects' values and the gaps are calculated by DFT, and not measured. The main ones are the hybrid HSE06's, with PBE0's and r²SCAN's beside them where those were obtained. The program is the DFT code, a plane-wave PAW code, at 420 eV, with one mean-value k-point in each supercell. In every functional the cell is held at r²SCAN's lattice, and the host's sites and the distances between them are r²SCAN's. At each charge r²SCAN relaxed many starts in the small cell (sites, bonds made or broken, spins and random moves), and the best of those in the main cell. HSE06 then relaxed the best few at the charges that might be stable, with further starts where a carrier might settle on one atom. PBE0, whose gap is wider, relaxed HSE06's lowest states again. Charged cells have Kumagai and Oba's correction (Phys. Rev. B 89, 195205), by our own code, with the static permittivity. Band edges are the perfect crystal's in the same functional, a hybrid's from a coarse mesh plus r²SCAN's change to a fine one, and they aren't shifted to the measured gap. As a check of the size, r²SCAN's lowest structures were relaxed again in the large cell. There is no spin–orbit coupling, dispersion term or vibrational energy. Each run's spin is collinear and fixed. Open shells with no net spin were tried only on dangling bonds in a covalent crystal, or where some moments had turned over by themselves. Holes on separate anions were mostly tried only with parallel spins, so their net spin is undecided.", "known_error": "Against 60 measured levels of pairs, most of them in Si and none a deep one in an oxide, this method's HSE06 missed by 0.09 eV on average and by at most 0.42, so close levels or spins may be in the wrong order, and 14 of the 60 came out metastable or at or beyond a band's edge. Against 18 measured binding energies HSE06 missed by 0.21 eV on average and by at most 0.74, nearly always binding too strongly. Other functionals' values weren't checked against measurements. Levels in wide-gap oxides and nitrides are probably less sure, since they move with the share of exact exchange. The large cell moved about 95% of r²SCAN's levels and bindings by 0.09 eV or less, though it tends to move a layered host's further. Searching 61 defects again, with three times the random moves, found a lower state in HSE06 for 5 of them, by 0.2 to 0.5 eV, and at 7 of 183 stable charges.", "definitions": "The two parts are nearest neighbours of their kinds of site, and an interstitial lies beside its partner or on an atom beside it. A binding energy is the separate parts' energy less the pair's, so it's positive where they attract. At a fixed charge the parts share it in the cheapest way that their counted states allow, which may leave a hole (h⁺) or an electron (e⁻) to the crystal. At a given Fermi level each has its own stable charge, and electrons come and go at that level. A neutral defect is the lowest of its neutral state and its charged ones with their carriers given to the crystal, at the band's edge or self-trapped. Each charge has the lowest sites, shape and spin that were found for it, so a level may join states on unlike sites. Levels are thermodynamic. Stable charges, structures and unlabelled values are HSE06's. A level at or just beyond an edge is of a localised state, and may lie inside the real gap, above all where HSE06's is too narrow. Another functional's values are for the same charges, from its own valence band, and may lie outside its own gap. They're left out where no such state was obtained in it, or its lowest isn't counted. A state isn't counted if a carrier has over 30% of its weight spread on the far half of the atoms, so shallow, hydrogen-like levels are missing, and such a donor or acceptor shows as charged across the gap. Nor is one in which the host breaks down at an extreme charge, by joining its anions with more holes than the parts bring or by further atoms leaving their sites, though most that have a milder charge's shape do count, as do most pairs with v_O at +2. Such states weren't searched in full. A state's energy is its cell's less the perfect cell's, with its electrons exchanged at the valence band's top and no reservoir for its atoms. Its nearest atoms are in Å from its middle. An atom's moment is the spin in its share of the cell, which can be a neighbour's dangling bond's. A small v is a vacancy.", "notes_with_values_in_HSE06_unless_they_name_another_method": ["Some of these results are doubtful; see the notes after them."], "band_gap_eV": {"HSE06": 7.78, "PBE0": 8.55, "r2SCAN": 6.6}, "binding_energies": {"at_fixed_charge": [{"reaction": "F_O(+1) + v_O(+2) → F_O–v_O(+3)", "binding_eV": {"HSE06": -0.8, "PBE0": -0.8, "r2SCAN": -0.85, "r2SCAN_in_the_large_cell": -0.73}}, {"reaction": "F_O(+1) + v_O(0) → F_O–v_O(+1)", "binding_eV": {"HSE06": 0.23, "PBE0": 0.23, "r2SCAN": 0.23, "r2SCAN_in_the_large_cell": 0.24}}, {"reaction": "F_O(0) + v_O(0) → F_O–v_O(0)", "binding_eV": {"HSE06": 0.67, "PBE0": 0.67, "r2SCAN": 0.67, "r2SCAN_in_the_large_cell": 0.68}}, {"reaction": "F_O(-1) + v_O(0) → F_O–v_O(-1)", "binding_eV": {"HSE06": 0.21, "PBE0": 0.21, "r2SCAN": 0.21, "r2SCAN_in_the_large_cell": 0.19}}], "by_fermi_level_in_HSE06": [{"fermi_level": "the valence band's top", "reaction": "F_O(+1) + v_O(+2) → F_O–v_O(+3)", "binding_eV": {"HSE06": -0.8}}, {"fermi_level": "mid-gap", "reaction": "F_O(+1) + v_O(0) → F_O–v_O(+1)", "binding_eV": {"HSE06": 0.23}}, {"fermi_level": "the conduction band's bottom", "reaction": "F_O(-1) + v_O(-1) → F_O–v_O(-1) + e⁻", "doubt": "Undecided, since in HSE06 it would move by -0.3 eV with the rearranged states that aren't counted.", "binding_eV": {"HSE06": 0.17}}], "between_neutral_defects_in_HSE06": {"binding_eV": {"HSE06": 0.67}, "with_their_carriers_in_the_crystal": []}}, "stable_charges_in_HSE06": [3, 1, 0, -1], "charge_transition_levels": [{"transition": "(+3/+1)", "above_valence_band_eV": {"HSE06": 1.94, "PBE0": 2.34, "r2SCAN": 1.07, "r2SCAN_in_the_large_cell": 1.07}, "below_conduction_band_in_HSE06_eV": 5.84}, {"transition": "(+1/0)", "above_valence_band_eV": {"HSE06": 5.01, "PBE0": 5.4, "r2SCAN": 4.08, "r2SCAN_in_the_large_cell": 4.09}, "below_conduction_band_in_HSE06_eV": 2.78}, {"transition": "(0/-1)", "above_valence_band_eV": {"HSE06": 5.37, "PBE0": 5.76, "r2SCAN": 4.56, "r2SCAN_in_the_large_cell": 4.57}, "below_conduction_band_in_HSE06_eV": 2.41}], "levels_of_metastable_charges_between": [{"transition": "(+3/+2)", "above_valence_band_eV": {"HSE06": 2.77, "r2SCAN": 1.78}, "below_conduction_band_in_HSE06_eV": 5.01}, {"transition": "(+2/+1)", "above_valence_band_eV": {"HSE06": 1.11, "r2SCAN": 0.37}, "below_conduction_band_in_HSE06_eV": 6.67}], "parts_alone": {"F_O": {"stable_charges_in_HSE06": [1, -1], "charge_transition_levels": [{"transition": "(+1/-1)", "above_valence_band_eV": {"HSE06": 5.18, "PBE0": 5.58, "r2SCAN": 4.31, "r2SCAN_in_the_large_cell": 4.31}, "below_conduction_band_in_HSE06_eV": 2.6}], "levels_of_metastable_charges_between": [{"transition": "(+1/0)", "above_valence_band_eV": {"HSE06": 5.45, "PBE0": 5.85, "r2SCAN": 4.51, "r2SCAN_in_the_large_cell": 4.53}, "below_conduction_band_in_HSE06_eV": 2.33}, {"transition": "(0/-1)", "above_valence_band_eV": {"HSE06": 4.91, "PBE0": 5.3, "r2SCAN": 4.1, "r2SCAN_in_the_large_cell": 4.08}, "below_conduction_band_in_HSE06_eV": 2.88}]}, "v_O": {"stable_charges_in_HSE06": [2, 0, -1], "charge_transition_levels": [{"transition": "(+2/0)", "above_valence_band_eV": {"HSE06": 2.45, "PBE0": 2.85, "r2SCAN": 1.61, "r2SCAN_in_the_large_cell": 1.56}, "below_conduction_band_in_HSE06_eV": 5.33}, {"transition": "(0/-1)", "above_valence_band_eV": {"HSE06": 7.75, "PBE0": 8.15, "r2SCAN": 6.79, "r2SCAN_in_the_large_cell": 6.83}, "below_conduction_band_in_HSE06_eV": 0.04}], "levels_of_metastable_charges_between": [{"transition": "(+2/+1)", "above_valence_band_eV": {"HSE06": 3.26, "r2SCAN": 2.36}, "below_conduction_band_in_HSE06_eV": 4.52}, {"transition": "(+1/0)", "above_valence_band_eV": {"HSE06": 1.64, "r2SCAN": 0.86}, "below_conduction_band_in_HSE06_eV": 6.14}], "levels_at_or_just_beyond_an_edge_in_HSE06": [{"transition": "(-1/-2)", "above_valence_band_eV": {"HSE06": 8.12, "PBE0": 8.53, "r2SCAN": 7.24, "r2SCAN_in_the_large_cell": 7.22}, "below_conduction_band_in_HSE06_eV": -0.34, "below_conduction_band_in_PBE0_eV": 0.02}]}}, "states": [{"method": "HSE06", "charge": 3, "stable_for_fermi_levels_eV": [0.0, 1.94], "net_spin_μB": 0, "structure": "One Si lies between the sites, with 4 O at 1.58 to 1.81 Å. One F lies on a 2-fold site of O, with 2 Si at 1.75 to 1.76 Å. A 4-fold site of Si is empty, 1.39 Å from the Si and 4.41 Å from the F. A 2-fold site of O is empty, 3.01 Å from the Si and 3.32 Å from the F. The two empty sites are 1.62 Å apart. Those two atoms are 5.49 Å apart. Of the host's other atoms, these have drawn together: O–Si from 3.53 to 1.85 Å and Si–Si from 3.06 to 2.48 Å.", "energy_eV": {"HSE06": 322.873}, "of_which_Kumagai_Oba_correction_eV": 2.641, "nearest_atoms": ["Si -1.13 -0.44 2.05", "F 0.72 -0.47 -3.13", "O -1.57 1.08 2.12", "O -1.48 -1.09 0.65", "O 0.40 -0.60 2.47", "Si 1.22 -1.92 -2.29", "Si -0.26 0.19 -4.44", "O -2.03 -1.42 3.28", "Si 1.56 2.80 -1.32", "O 2.62 3.54 -2.64"], "next_state_found": {"method": "HSE06", "higher_by_eV": {"HSE06": 0.28}, "net_spin_μB": 0, "structure": "One F lies on a 2-fold site of O, with 2 Si at 1.74 to 1.76 Å. One Si lies between the sites, with 4 O at 1.58 to 1.80 Å. A 2-fold site of O is empty, 3.36 Å from the F and 3.00 Å from the Si. A 4-fold site of Si is empty, 4.45 Å from the F and 1.39 Å from the Si. The two empty sites are 1.62 Å apart. Those two atoms are 5.51 Å apart."}}, {"method": "HSE06", "charge": 2, "stable_for_fermi_levels_eV": null, "net_spin_μB": 1, "structure": "One Si lies between the sites, with 4 O at 1.58 to 1.81 Å. One F lies on a 2-fold site of O, with 2 Si at 1.73 to 1.80 Å. A 2-fold site of O is empty, 3.02 Å from the Si and 2.67 Å from the F. A 4-fold site of Si is empty, 1.41 Å from the Si and 3.57 Å from the F. The two empty sites are 1.62 Å apart. Those two atoms are 4.76 Å apart. Its largest moments, in μB, are 0.73 on Si.", "energy_eV": {"HSE06": 325.643}, "of_which_Kumagai_Oba_correction_eV": 1.205}, {"method": "HSE06", "charge": 1, "stable_for_fermi_levels_eV": [1.94, 5.01], "net_spin_μB": 0, "structure": "One F lies on a 2-fold site of O, with 2 Si at 1.72 to 1.84 Å. A 2-fold site of O is empty, 2.52 Å from the F. Of the host's other atoms, these have drawn together: Si–Si from 3.06 to 2.44 Å.", "energy_eV": {"HSE06": 326.752}, "of_which_Kumagai_Oba_correction_eV": 0.322, "nearest_atoms": ["F -0.85 -0.28 -0.89", "Si 0.36 0.75 0.03", "Si 1.34 -1.03 1.39", "Si -1.05 -1.46 -2.13", "O -0.67 1.73 0.72"], "next_state_found": {"method": "HSE06", "higher_by_eV": {"HSE06": 0.03}, "net_spin_μB": 0, "structure": "One F lies on a 2-fold site of O, with 2 Si at 1.70 to 1.86 Å. A 2-fold site of O is empty, 2.67 Å from the F. Of the host's other atoms, these have drawn together: Si–Si from 3.06 to 2.45 Å."}}, {"method": "HSE06", "charge": 0, "stable_for_fermi_levels_eV": [5.01, 5.37], "net_spin_μB": 1, "structure": "One Si lies between the sites, with 2 O at 1.65 Å and 1 Si at 2.41 Å. One F lies on a 2-fold site of O, with 1 Si at 1.58 Å. A 2-fold site of O is empty, 1.03 Å from the Si and 2.74 Å from the F. A 4-fold site of Si is empty, 1.19 Å from the Si and 1.77 Å from the F. The two empty sites are 1.62 Å apart. Those two atoms are 2.84 Å apart. Its largest moments, in μB, are 0.59 on Si and 0.11 on Si.", "energy_eV": {"HSE06": 331.758}, "of_which_Kumagai_Oba_correction_eV": 0, "nearest_atoms": ["Si 0.72 0.70 0.37", "F -1.22 -0.91 -0.93", "Si 1.21 -1.46 1.34", "O -0.76 1.30 0.74", "Si -1.23 -1.96 -2.11", "O 0.94 0.95 -1.25"], "next_state_found": {"method": "HSE06", "higher_by_eV": {"HSE06": 0.12}, "net_spin_μB": 1, "structure": "One F lies 0.49 Å from a 2-fold site of O, with 1 Si at 1.58 Å. Of the host's other atoms, these have drawn together: Si–Si from 3.06 to 2.33 Å. Its largest moments, in μB, are 0.58 on Si."}}, {"method": "HSE06", "charge": -1, "stable_for_fermi_levels_eV": [5.37, 7.78], "net_spin_μB": 0, "structure": "One F lies between the sites, with 1 Si at 1.70 Å. A 2-fold site of O is empty, 1.62 Å from the F. A 2-fold site of O is empty, 4.66 Å from the F. The two empty sites are 3.40 Å apart. Of the host's other atoms, these have drawn together: Si–Si from 3.06 to 2.41 Å and Si–Si from 3.06 to 2.38 Å.", "energy_eV": {"HSE06": 337.129}, "of_which_Kumagai_Oba_correction_eV": 0.38, "nearest_atoms": ["F 1.40 1.37 -0.52", "Si 0.19 0.46 -1.29", "Si -1.50 -1.63 1.86", "Si 1.04 -1.36 0.00", "Si -3.45 -1.49 0.45", "O -0.13 -1.83 1.05"], "next_state_found": {"method": "HSE06", "higher_by_eV": {"HSE06": 0.09}, "net_spin_μB": 0, "structure": "One F lies between the sites, with 1 Si at 1.69 Å. A 2-fold site of O is empty, 1.36 Å from the F. A 2-fold site of O is empty, 3.72 Å from the F. The two empty sites are 2.62 Å apart. Of the host's other atoms, these have drawn together: Si–Si from 3.06 to 2.48 Å and Si–Si from 3.06 to 2.49 Å."}}, {"method": "HSE06", "charge": -2, "stable_for_fermi_levels_eV": null, "net_spin_μB": 1, "structure": "One F lies between the sites, with 1 Si at 1.71 Å. A 2-fold site of O is empty, 1.67 Å from the F. A 2-fold site of O is empty, 2.35 Å from the F. The two empty sites are 3.56 Å apart. Of the host's other atoms, these have drawn together: Si–Si from 3.06 to 2.42 Å and Si–Si from 3.06 to 2.45 Å. Its largest moments, in μB, are 0.35 on Si and 0.29 on Si.", "energy_eV": {"HSE06": 345.511}, "of_which_Kumagai_Oba_correction_eV": 1.424}], "search": {"charges_tried": [-3, -2, -1, 0, 1, 2, 3], "r2SCAN_relaxations_in_the_small_cell": 440, "r2SCAN_relaxations_in_the_main_cell": 67, "HSE06_relaxations": 32}, "host_crystal": {"lattice": "relaxed in r²SCAN", "primitive_cell_Å": ["4.9208 0.0000 0.0000", "-2.4604 4.2615 0.0000", "0.0000 0.0000 5.4165"], "atoms_Å": ["Si 2.3079 0.0000 3.6110", "Si -1.1539 1.9987 1.8055", "Si 1.3064 2.2628 0.0000", "O -1.0889 3.1153 2.9720", "O 0.3069 1.7608 1.1665", "O 0.7820 3.6469 4.7775", "O 3.2424 0.6146 2.4444", "O 1.3715 1.1462 4.2499", "O 2.7673 2.5007 0.6389"], "static_permittivity_in_r2SCAN_xx_yy_zz": [4.4, 4.4, 4.6], "supercells": {"small": {"atoms": 72, "nearest_image_Å": 10.1}, "main": {"atoms": 144, "nearest_image_Å": 13, "matrix": [[-2, 1, 0], [-2, -3, 0], [2, 1, 2]], "k_point": [0.23, -0.23, -0.25]}, "large": {"atoms": 288, "nearest_image_Å": 16.9}}}, "notes_on_the_results": {"notes_with_values_in_HSE06_unless_they_name_another_method": ["F_O–v_O(+3) has a charge correction of 2.6 eV, so its energy is less sure.", "F_O–v_O(+3) fits a point charge poorly, so its correction may be off by 0.3 eV, by a rough estimate.", "F_O(0) has more of the host's atoms off their sites than at +1, so its further carriers may be held by the rearranged host as much as by the defect.", "v_O(-2) has a state in which atoms of the host have left their sites to take the further electrons, which isn't counted. It would lie under the more positive charges for a Fermi level above 7.60 eV."]}, "run_times": ["search of many r²SCAN relaxations, four at a time, in the small cell, 12 runs (71 to 72 atoms): 608 to 1,720 s each on 16 vCPUs (AMD EPYC).", "r²SCAN relaxation, in the main cell, 68 runs: 29 to 368 s each on 8 vCPUs (AMD EPYC, Intel Xeon).", "HSE06 band edges, in the primitive cell (9 atoms): 14 s on 32 vCPUs (AMD EPYC).", "r²SCAN band edges, in the primitive cell, 2 runs (9 atoms): 5 to 16 s each on 32 vCPUs (AMD EPYC).", "HSE06 relaxation, in the main cell, 33 runs: 5 to 13 s each on one H100.", "r²SCAN relaxation, in the large cell: 27 s on 32 vCPUs (AMD EPYC).", "r²SCAN relaxation, in the large cell, 4 runs: 6 to 8 s each on one H100.", "PBE0 relaxation, in the main cell, 5 runs: 5 to 7 s each on one H100.", "PBE0 band edges, in the primitive cell (9 atoms): 12 s on 32 vCPUs (AMD EPYC)."]}